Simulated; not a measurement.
{"formula": "Nb2AuSn", "space_group": "I4/mmm", "property": "surface energy and work function", "of": {"face": "(1 0 1)", "terminations": ["Sn, with Nb at 0.92 Å beneath it as cut", "Nb, with Au at 0.92 Å beneath it as cut"]}, "method": {"name": "r²SCAN on a slab", "program": "dft", "known_error": "In our r²SCAN tests, work functions were 0.2 eV too low on average and up to 0.7 (37 faces of 16 crystals), and five elements' mean surface energies within 21% of measurement; compounds' are untested."}, "notes": ["The surface stress is rough: in our test on one face of a metal, it went from 0.8 to 1.9 N/m with the mesh and the thickness.", "The cut breaks 20.2 Nb–Sn (3.01 Å), 10.1 Au–Sn (2.87 Å), 10.1 Nb–Au (3.01 Å) and 10.1 Nb–Nb (2.87 Å) bonds per nm², for the two new faces together.", "The slab's two sides differ, so its energy and stress are their means, and any pair of numbers is in the order of the terminations.", "The slab is bare and stoichiometric. A learned potential (PET-OMat) chose its cut and starting positions, from which r²SCAN relaxed it, with its middle held. A reconstruction may have been missed, and no other thickness was tried.", "The values leave out spin–orbit coupling."], "values": {"mean_surface_energy_J_per_m2": 1.99, "work_function_eV": [4.7, 3.38], "mean_tensile_surface_stress_averaged_over_directions_N_per_m": 2.0, "outer_atoms_move_out_from_slab_middle_A": [{"Sn": 0.01}, {"Nb": -0.33}]}, "structure": {"cell": {"a": 4.06, "c": 8.867}, "sites": [["Nb", "4d", 0, 0.5, 0.25], ["Au", "2a", 0, 0, 0], ["Sn", "2b", 0, 0, 0.5]], "relaxed_in": "r²SCAN", "starting_structure": "a calculated one from the Alexandria database", "slab": {"atoms": 16, "thickness_A": 14.8, "surface_cell": {"a": 4.06, "b": 5.28, "gamma": 112.6}}}, "ground_state": {"method": "r²SCAN", "program": "dft", "energy_above_hull_meV_per_atom": 0, "magnetic_order": "none"}, "notes_on_the_results": {"notes": ["Another cut of this face gives 1.95 J/m²."]}, "run_times": {"this_property": ["The learned potential PET-OMat, first guess at the structure, which DFT may not use (4 atoms): 7 s on 4 vCPUs (Intel Xeon).", "The learned potential PET-OMat, screening and relaxations of candidate slabs, 3 runs (at most 112 atoms): from 24 s (1 face) to 1.8 min (13 faces) on 16 vCPUs (AMD EPYC), summing to 2.6 min.", "r²SCAN relaxation in a fixed cell, 5 runs (cell with vacuum): from 23 s (16 atoms, 81 k-points, 5 steps) to 2.5 min (32 atoms, 35 k-points, 7 steps) on 16 vCPUs (Intel Xeon), summing to 5.0 min.", "r²SCAN single point, 7 runs: from 27 s (8 atoms, 1,500 k-points) to 81 s (32 atoms, 100 k-points, cell with vacuum) on 16 vCPUs (Intel Xeon), summing to 6.0 min.", "r²SCAN single point, 3 runs (4 atoms): from 46 s (2,940 k-points) to 68 s (2,970 k-points) on 4 vCPUs (Intel Xeon), summing to 2.7 min.", "Together these used 3.8 vCPU-hours.", "These runs were for 5 cuts of its faces together."]}}